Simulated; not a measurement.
{"formula": "LuBi", "space_group": "Fm-3m", "property": "Seebeck coefficient against doping and temperature", "of": {"carriers": "electrons"}, "method": {"name": "Boltzmann equation at a constant relaxation time, on r²SCAN's bands with spin–orbit coupling and without rVV10", "program": "The DFT code and BoltzTraP2 26.3.1", "known_error": "In our tests on six undoped semimetals at 300 K, it had the wrong sign in four, and missed the measured coefficients by 9 to 177 μV/K. In later tests with the DFT code on ScAs and WSi₂, whose bands overlap by over 1 eV, it had the right signs, and missed their small coefficients by up to 7 μV/K. Our only test on a doped crystal whose bands overlap by over 0.1 eV in r²SCAN was Cu₃SbSe₄, which is really a semiconductor, and there it missed measured coefficients by up to 340 μV/K."}, "notes": ["Each mass is that of one parabolic band with as many electrons and the same conductivity or Seebeck coefficient. Those are of the electrons alone, and count the undoped crystal's own among them.", "While one sign of carrier conducts, the coefficient depends on how the relaxation time changes with energy, and not on its length. The second set of values has scattering in proportion to the density of states, which in doped crystals missed measurements by more, nearly always falling short, and sometimes had the wrong sign. Among undoped semimetals it had the measured sign in CoSi, NbP, NbAs, TaAs and ScAs, but on r²SCAN's bands not in Fe₂VAl.", "Doping only moves the Fermi level in the static crystal's bands, which is crude at 10²¹ per cm³. Phonon drag and polarons are left out, and whether the crystal can be so doped or so heated isn't calculated."], "caution": "Some of these results are doubtful; see the notes after them.", "values": {"net_doping_per_cm3": [1e+18, 1e+19, 1e+20, 1e+21], "seebeck_coefficient_microvolt_per_K": {"300 K": [-6, -6, -7, -8], "600 K": [-12, -13, -13, -17], "900 K": [-18, -18, -19, -24]}, "seebeck_coefficient_with_scattering_by_density_of_states_microvolt_per_K": {"300 K": [1, 1, 1, 0], "600 K": [2, 2, 1, -1], "900 K": [2, 2, 2, 0]}, "conductivity_over_relaxation_time_1e18_per_ohm_m_s": {"300 K": [140, 140, 140, 170], "600 K": [140, 140, 140, 170], "900 K": [140, 140, 150, 170]}, "undoped_seebeck_coefficient_microvolt_per_K": {"300 K": -6, "600 K": -12, "900 K": -18}, "undoped_seebeck_coefficient_with_scattering_by_density_of_states_microvolt_per_K": {"300 K": 1, "600 K": 2, "900 K": 2}, "undoped_conductivity_over_relaxation_time_1e18_per_ohm_m_s": {"300 K": 140, "600 K": 140, "900 K": 140}, "undoped_carriers_of_each_sign_per_cm3": {"300 K": 6.8e+20, "600 K": 6.9e+20, "900 K": 7.2e+20}, "fermi_level_above_the_conduction_band_bottom_eV": {"300 K": [0.47, 0.47, 0.49, 0.66], "600 K": [0.46, 0.47, 0.49, 0.66], "900 K": [0.46, 0.46, 0.48, 0.65]}, "conductivity_mass_in_electron_masses": {"300 K": [0.27, 0.27, 0.27, 0.33], "600 K": [0.27, 0.27, 0.28, 0.33], "900 K": [0.28, 0.28, 0.29, 0.34]}, "seebeck_mass_in_electron_masses": {"300 K": [0.6, 0.6, 0.62, 0.73], "600 K": [0.61, 0.61, 0.63, 0.73], "900 K": [0.63, 0.63, 0.64, 0.74]}, "highest_power_factor_over_relaxation_time_1e10_W_per_m_K2_s": {"300 K": 1.2, "600 K": 4.7, "900 K": 10}, "doping_at_that_power_factor_per_cm3": {"300 K": 1e+21, "600 K": 1e+21, "900 K": 1e+21}, "seebeck_coefficient_at_that_power_factor_microvolt_per_K": {"300 K": -8, "600 K": -17, "900 K": -24}, "overlap_of_these_bands_eV": 1.52}, "structure": {"cell": {"a": 6.168}, "sites": [["Lu", "4a", 0, 0, 0], ["Bi", "4b", 0.5, 0.5, 0.5]], "relaxed_in": "r²SCAN+rVV10", "starting_structure": "a calculated one from the Materials Project"}, "ground_state": {"method": "r²SCAN+rVV10", "program": "dft", "energy_above_hull_meV_per_atom": 0, "magnetic_order": "none"}, "notes_on_the_results": {"notes": ["The undoped crystal's own electrons and holes change the coefficient by 10 μV/K or more up to 10²¹ per cm³ at 300 K, up to 10²¹ at 600 K and up to 10²¹ at 900 K, and the second set's often at heavier doping and lower temperature too. Those values hang on the overlap, and on giving electrons and holes the same relaxation time. r²SCAN can close a real gap. HSE06 gives these bands no gap.", "The bands have an overlap of 1.52 eV, against an overlap of 1.05 eV without spin–orbit coupling. A narrow gap or an overlap can change much with the method, and these results with it.", "Within 0.3 eV of their bottom, the conduction bands have minima at X (3 valleys). Valleys with a barrier of under 15 meV between them count as one.", "BoltzTraP2 interpolated the bands from 640 k-points that symmetry leaves distinct, and misses further points in and around the overlap by about 1 meV.", "If the real crystal has a gap, even HSE06 may leave it too narrow or closed, since the structure was relaxed without one, which can move the bonds that set it.", "The undoped values hang on the overlap, and the coefficient above all on the assumption that electrons and holes have the same relaxation time. At 300, 600 and 900 K the two sets disagree even in its sign, so the bands alone don't settle it.", "The highest power factor is sought among the dopings of 10¹⁷ to 10²¹ per cm³ that give the coefficient the carriers' own sign, and leave the Fermi level within 0.5 eV of the overlap. At 300, 600 and 900 K it is still rising at one of those limits. At 300, 600 and 900 K its coefficient is under 100 μV/K in size, so the carriers' own conduction of heat would leave a poor thermoelectric.", "The remaining notes are on the crystal's structure and ground state.", "Spin–orbit coupling takes the ground state's density of states at the Fermi level from 0.11 to 0.14 per eV per atom."]}, "run_times": {"this_property": ["r²SCAN single point, 2 runs (2 atoms): 5 s (6×6×6 k-mesh) and 6 s (15×15×15 k-mesh) on 4 vCPUs (AMD EPYC).", "r²SCAN single point with band energies (2 atoms, 9×9×9 k-mesh, bands at 132 k-points): 6 s on 4 vCPUs (AMD EPYC).", "r²SCAN+SOC single point with band energies, 4 runs (2 atoms, 1,024 k-points): from 9 s (bands at 35 k-points) to 32 s (bands at 238 k-points) on 4 vCPUs (Intel Xeon), summing to 88 s.", "BoltzTraP2, band interpolation and Boltzmann transport (2 atoms, 8 bands, 640 irreducible k-points): 35 s on 4 vCPUs (AMD EPYC).", "BoltzTraP2, band interpolation and search for valleys (2 atoms, 8 bands, 640 irreducible k-points): 33 s on 4 vCPUs (AMD EPYC).", "Together these used 12 vCPU-minutes."]}}